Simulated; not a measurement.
{"material": "NiZn on diamond(001)", "family": "contacts to diamond", "design": {"semiconductor": "diamond", "face": "(001)", "contact": "NiZn", "termination": null}, "name": "NiZn on diamond(001)", "semiconductor": "diamond", "semiconductor_face": "(001)", "contact": "NiZn", "contact_structure": "relaxed from COD 1538139", "contact_space_group": "P4/mmm", "spin": "none, so any magnetic order is left out", "terminating_element": null, "segregated_element": null, "method": "Periodic cells of alternating semiconductor and contact, each with two interfaces and its own orientation of the contact, which takes the strain. The learned potential PET-MAD chose each cell's endings and arrangement. Our DFT code then relaxed all but the semiconductor's middle in r²SCAN (PAW, 480 eV). A barrier joins r²SCAN's Fermi level to the bulk's HSE06 band edges through the electrostatic potential in that middle, with spin–orbit coupling in the valence edge. It and the interface energy are means of the cell's two interfaces. The interface energy is against the bulk semiconductor and the strained contact, whose strain energy is the learned potential's, at the chemical potentials given, which are in the middle of any range that is left free, and against the pure element for any added atoms. That with no reservoir has each cell at the potentials that favour it least, of those that the two crystals allow. A relaxation has settled once its forces are under 0.12 eV/Å and the next step promises under 0.03 eV, or once they are under 0.35 eV/Å and two steps have gained under 0.03 eV.", "check_against_measurements": {"summary": "This method failed its comparison with measurements on such contacts. Against published hole barriers of 38 contacts on bare or terminated diamond, it was 0.62 eV off (root mean square), and 0.31 eV too high on average. The difference between two contacts or terminations was 0.66 eV off, which ties with the 0.67 eV of predicting none. Compounds and interface energies are unchecked. That comparison came before terminated faces were made to keep their order, and a rerun of most of those cases was no better. The calculated gap is 5.30 eV, against a measured 5.47 (as quoted by Baumann and Nemanich, Journal of Applied Physics 83, 2072, 1998). So these values are this method's, and aren't known to be a real contact's.", "properties": {}}, "notes": ["with one cell, the barrier is that of the arrangement found, and another search could give a different one", "every interface is clean and at 0 K; the search lets the outer 3 to 4 Å of each crystal mix, which for a reactive metal can take up most or all of the contact, as that may be only 11 Å thick", "the search is short and can miss the lowest arrangement, and the barriers have no image lowering or band bending", "the k-mesh is shifted to leave out the zone's centre, so states at a band's very edge aren't sampled; a negative barrier means that the Fermi level lies in the band, and its size is rough", "VASP supplied the band edges' small steps from the k-mesh to the true extrema, and the spin–orbit shift"], "electron_barrier_eV": 4.49, "hole_barrier_eV": 0.81, "hse06_band_gap_eV": 5.3, "interface_energy_J_per_m2": 3.33, "interface_energy_with_no_reservoir_J_per_m2": 3.65, "values_are": "means over the cells", "cells_without_a_result": 0, "barrier_standard_error_eV": 0.14, "barrier_standard_error_is": "from the 0.14 eV by which such a contact's cells usually scatter", "chemical_potentials_against_the_elements_eV": {"C": 0.0, "Ni": -0.25, "Zn": -0.25}, "cells": [{"contact_face": "(001)", "contact_strains_percent": [-6.4, -6.4], "area_angstrom2": 25.4, "formula": "C80Ni20Zn16", "electron_barrier_eV": 4.49, "hole_barrier_eV": 0.81, "interface_energy_J_per_m2": 3.33, "k_mesh": [6, 6, 1], "largest_force_eV_per_angstrom": 0.187, "relaxation_settled": true, "thickest_mixed_layer_angstrom": 0.0, "contact_atoms": 36, "contact_atoms_over_3.6_angstrom_from_the_semiconductors": 20, "structure_from_the_learned_potential": {"lattice_angstrom": [[5.035, 0.0, 0.0], [0.0, 5.035, 0.0], [-2.519, -1.272, 33.867]], "species": ["Zn", "Zn", "Zn", "Zn", "Ni", "Ni", "Ni", "Ni", "C", "C", "C", "C", "C", "C", "C", "C", "C", "C", "C", "C", "C", "C", "C", "C", "C", "C", "C", "C", "C", "C", "C", "C", "C", "C", "C", "C", "C", "C", "C", "C", "C", "C", "C", "C", "C", "C", "C", "C", "C", "C", "C", "C", "C", "C", "C", "C", "C", "C", "C", "C", "C", "C", "C", "C", "C", "C", "C", "C", "C", "C", "C", "C", "C", "C", "C", "C", "C", "C", "C", "C", "C", "C", "C", "C", "C", "C", "C", "C", "Ni", "Ni", "Ni", "Ni", "Zn", "Zn", "Zn", "Zn", "Ni", "Ni", "Ni", "Ni", "Zn", "Zn", "Zn", "Zn", "Ni", "Ni", "Ni", "Ni", "Zn", "Zn", "Zn", "Zn", "Ni", "Ni", "Ni", "Ni"], "cartesian_positions_angstrom": [[2.518, 5.043, -11.24], [5.036, 5.043, -11.24], [5.036, 2.525, -11.24], [2.519, 2.525, -11.24], [1.26, 1.266, -9.409], [1.26, 3.784, -9.408], [3.778, 3.786, -9.409], [3.778, 1.267, -9.409], [1.261, 2.526, -7.986], [1.262, 0.01, -7.987], [3.781, 2.529, -7.989], [3.779, 5.046, -7.986], [2.519, 5.039, -7.137], [5.037, 2.519, -7.136], [2.523, 2.526, -7.139], [5.039, 5.039, -7.136], [2.521, 3.782, -6.223], [-0.001, 1.26, -6.224], [5.035, 3.778, -6.227], [2.517, 1.263, -6.229], [1.258, 3.782, -5.342], [3.774, 1.259, -5.339], [1.261, 1.26, -5.341], [3.779, 3.774, -5.337], [1.258, 5.038, -4.448], [3.777, -0.001, -4.448], [1.259, 2.522, -4.452], [3.776, 2.516, -4.446], [2.518, 2.518, -3.561], [2.518, 0.0, -3.561], [0.0, 2.518, -3.561], [0.0, 0.0, -3.561], [2.518, 3.777, -2.67], [2.518, 1.259, -2.67], [0.0, 3.777, -2.67], [0.0, 1.259, -2.67], [3.777, 1.259, -1.78], [3.777, 3.777, -1.78], [1.259, 1.259, -1.78], [1.259, 3.777, -1.78], [3.777, 2.518, -0.89], [3.777, 5.036, -0.89], [1.259, 2.518, -0.89], [1.259, 5.036, -0.89], [0.0, 0.0, 0.0], [0.0, 2.518, 0.0], [2.518, 0.0, 0.0], [2.518, 2.518, 0.0], [0.0, 1.259, 0.89], [0.0, 3.777, 0.89], [2.518, 1.259, 0.89], [2.518, 3.777, 0.89], [1.259, 3.777, 1.78], [1.259, 1.259, 1.78], [3.777, 3.777, 1.78], [3.777, 1.259, 1.78], [1.259, 0.0, 2.67], [1.259, 2.518, 2.67], [3.777, 0.0, 2.67], [3.777, 2.518, 2.67], [2.518, 2.518, 3.561], [2.518, 0.0, 3.561], [5.036, 2.518, 3.561], [5.036, 0.0, 3.561], [2.519, 1.258, 4.449], [2.518, 3.777, 4.447], [-0.002, 3.776, 4.45], [0.002, 1.26, 4.45], [3.774, 3.778, 5.338], [1.26, 3.777, 5.336], [3.777, 1.261, 5.339], [1.261, 1.259, 5.339], [3.786, 2.52, 6.228], [1.259, -0.001, 6.229], [1.248, 2.519, 6.227], [3.775, 0.001, 6.228], [-0.0, 2.519, 7.126], [2.518, 0.0, 7.116], [2.516, 2.517, 7.102], [-0.001, 0.005, 7.111], [2.514, 3.771, 8.023], [2.513, 1.265, 8.022], [-0.003, 1.257, 8.03], [-0.006, 3.786, 8.026], [3.772, 3.78, 8.874], [3.771, 1.262, 8.874], [1.255, 3.779, 8.873], [1.257, 1.262, 8.876], [3.768, 0.001, 10.299], [3.768, 2.519, 10.299], [1.251, 2.519, 10.299], [1.251, 0.001, 10.299], [-0.007, 1.258, 12.126], [2.511, 1.258, 12.126], [-0.007, 3.776, 12.126], [2.511, 3.776, 12.126], [1.254, -0.003, 13.871], [1.254, 2.515, 13.871], [3.772, -0.003, 13.871], [3.772, 2.515, 13.871], [2.514, 1.256, 15.622], [2.514, 3.774, 15.622], [-0.004, 1.256, 15.622], [-0.004, 3.774, 15.622], [1.256, -0.006, 17.376], [1.256, 2.512, 17.376], [3.774, -0.006, 17.376], [3.774, 2.512, 17.376], [2.516, 1.254, 19.131], [2.516, 3.772, 19.131], [-0.002, 1.254, 19.131], [-0.002, 3.772, 19.131], [1.258, -0.007, 20.88], [1.258, 2.51, 20.88], [3.776, -0.007, 20.88], [3.776, 2.51, 20.88]]}, "structure_relaxed_in_r2scan": {"lattice_angstrom": [[5.035, 0.0, 0.0], [0.0, 5.035, 0.0], [-2.523, -1.267, 33.992]], "species": ["Zn", "Zn", "Zn", "Zn", "Ni", "Ni", "Ni", "Ni", "C", "C", "C", "C", "C", "C", "C", "C", "C", "C", "C", "C", "C", "C", "C", "C", "C", "C", "C", "C", "C", "C", "C", "C", "C", "C", "C", "C", "C", "C", "C", "C", "C", "C", "C", "C", "C", "C", "C", "C", "C", "C", "C", "C", "C", "C", "C", "C", "C", "C", "C", "C", "C", "C", "C", "C", "C", "C", "C", "C", "C", "C", "C", "C", "C", "C", "C", "C", "C", "C", "C", "C", "C", "C", "C", "C", "C", "C", "C", "C", "Ni", "Ni", "Ni", "Ni", "Zn", "Zn", "Zn", "Zn", "Ni", "Ni", "Ni", "Ni", "Zn", "Zn", "Zn", "Zn", "Ni", "Ni", "Ni", "Ni", "Zn", "Zn", "Zn", "Zn", "Ni", "Ni", "Ni", "Ni"], "cartesian_positions_angstrom": [[2.519, 5.042, -11.266], [5.037, 5.042, -11.266], [5.037, 2.524, -11.266], [2.519, 2.524, -11.266], [1.26, 1.264, -9.433], [1.26, 3.782, -9.433], [3.778, 3.781, -9.433], [3.778, 1.264, -9.433], [1.26, 2.523, -7.984], [1.259, 0.005, -7.982], [3.777, 2.522, -7.983], [3.778, 5.04, -7.984], [2.52, 5.038, -7.142], [5.036, 2.52, -7.142], [2.518, 2.521, -7.143], [5.035, 5.038, -7.141], [2.518, 3.779, -6.228], [-0.0, 1.261, -6.228], [5.035, 3.779, -6.228], [2.517, 1.263, -6.23], [1.259, 3.778, -5.344], [3.776, 1.258, -5.345], [1.259, 1.262, -5.344], [3.776, 3.78, -5.344], [1.259, 5.038, -4.452], [3.777, 0.002, -4.451], [1.259, 2.52, -4.451], [3.776, 2.518, -4.454], [2.518, 2.518, -3.561], [2.518, 0.0, -3.561], [0.0, 2.518, -3.561], [0.0, 0.0, -3.561], [2.518, 3.777, -2.67], [2.518, 1.259, -2.67], [0.0, 3.777, -2.67], [0.0, 1.259, -2.67], [3.777, 1.259, -1.78], [3.777, 3.777, -1.78], [1.259, 1.259, -1.78], [1.259, 3.777, -1.78], [3.777, 2.518, -0.89], [3.777, 5.036, -0.89], [1.259, 2.518, -0.89], [1.259, 5.036, -0.89], [0.0, 0.0, 0.0], [0.0, 2.518, 0.0], [2.518, 0.0, 0.0], [2.518, 2.518, 0.0], [0.0, 1.259, 0.89], [0.0, 3.777, 0.89], [2.518, 1.259, 0.89], [2.518, 3.777, 0.89], [1.259, 3.777, 1.78], [1.259, 1.259, 1.78], [3.777, 3.777, 1.78], [3.777, 1.259, 1.78], [1.259, 0.0, 2.67], [1.259, 2.518, 2.67], [3.777, 0.0, 2.67], [3.777, 2.518, 2.67], [2.518, 2.518, 3.561], [2.518, 0.0, 3.561], [5.036, 2.518, 3.561], [5.036, 0.0, 3.561], [2.516, 1.258, 4.452], [2.517, 3.777, 4.451], [-0.001, 3.776, 4.452], [-0.002, 1.259, 4.454], [3.775, 3.777, 5.341], [1.258, 3.778, 5.341], [3.774, 1.259, 5.342], [1.258, 1.258, 5.342], [3.779, 2.519, 6.234], [1.257, -0.0, 6.236], [1.254, 2.518, 6.233], [3.775, -0.0, 6.235], [-0.001, 2.518, 7.122], [2.516, -0.001, 7.118], [2.516, 2.516, 7.113], [-0.002, 0.001, 7.119], [2.514, 3.774, 8.03], [2.515, 1.259, 8.031], [-0.004, 1.258, 8.033], [-0.003, 3.778, 8.033], [3.773, 3.777, 8.874], [3.773, 1.259, 8.875], [1.257, 3.777, 8.875], [1.256, 1.259, 8.874], [3.772, 0.0, 10.324], [3.772, 2.518, 10.324], [1.255, 2.518, 10.323], [1.255, 0.0, 10.324], [-0.004, 1.259, 12.15], [2.514, 1.259, 12.15], [-0.004, 3.777, 12.15], [2.514, 3.777, 12.15], [1.255, -0.0, 13.906], [1.255, 2.517, 13.906], [3.772, -0.0, 13.906], [3.772, 2.517, 13.906], [2.514, 1.258, 15.664], [2.514, 3.776, 15.664], [-0.004, 1.258, 15.664], [-0.004, 3.776, 15.664], [1.255, -0.001, 17.432], [1.255, 2.517, 17.432], [3.773, -0.001, 17.432], [3.773, 2.517, 17.432], [2.514, 1.257, 19.202], [2.514, 3.775, 19.202], [-0.004, 1.257, 19.202], [-0.004, 3.775, 19.202], [1.255, -0.001, 20.963], [1.255, 2.516, 20.963], [3.773, -0.002, 20.963], [3.773, 2.516, 20.963]]}}], "notes_on_the_results": {"notes": ["the search could add or remove atoms at the chemical potentials given, as if from a reservoir, and the interface energy includes what that gained; had the two crystals been their only source, with pure elements left over, the same cells would give 3.65 J/m², or less if those elements reacted in turn"]}, "run_times": ["structure search with the learned potential PET-MAD, 6 runs (116 to 242 atoms): 780 to 1,849 s each on 16 vCPUs (AMD EPYC).", "r²SCAN relaxation in our DFT code (116 atoms): 217 s on 16 vCPUs (AMD EPYC).", "r²SCAN single point in our DFT code (116 atoms): 404 s on 16 vCPUs (AMD EPYC)."]}